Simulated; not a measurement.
{"formula": "Pd6Ag5Al", "space_group": "Cmmm", "property": "orbital make-up of the electronic states", "method": {"name": "r²SCAN, with Löwdin's projections of the states", "program": "our DFT code", "known_error": "In our tests on 61 crystals, our DFT code and VASP agreed within 0.05 eV on a centre and 1 point on a share nine times in ten, but another choice of orbitals often changes a share by 10 to 60% of itself, and typically moves a centre by 0.1 eV, or by 0.3 for an early metal's d and 0.7 for a metal's p."}, "notes": ["Our DFT code projects the states on free atoms' orbitals, made orthogonal by Löwdin's method, and our own script averages over energy, so counts and shares are approximate.", "A shell's centre is the mean energy of the middle 80% of its filled states, over all its element's atoms, and its marks are the means around their 10% and 90% points. Its count includes its share of the bonds, so a formally empty shell has one too.", "Energies are from the Fermi level, and states are counted down to −12 eV, or −17 for Al 3p. A shell may have gaps between its marks, so its centre is a mean and needn't be a level. Weight in a distant band can pull a mark far out, and the centre too.", "Densities of states are of both spins, and are converged to about 5%, except beside narrow peaks and in dips. Those at the Fermi level are averaged over about 0.1 eV, so beside a steep edge they take in its tail."], "caution": "Some of these results are doubtful; see the notes after them.", "values": {"filled_shells": {"Pd 4d": {"electrons_per_atom": 9.5, "centre_eV": -2.4, "lower_mark_eV": -4.9, "upper_mark_eV": -1.0}, "Ag 4d": {"electrons_per_atom": 9.8, "centre_eV": -4.29, "lower_mark_eV": -5.4, "upper_mark_eV": -2.0}, "Al 3p": {"electrons_per_atom": 2.0, "centre_eV": -3.9, "lower_mark_eV": -5.8, "upper_mark_eV": -1.1}}, "states_at_the_fermi_level_per_eV_per_atom": 0.2, "mean_states_per_eV_per_atom_in_ranges_from_the_fermi_level": {"−1.5 to 0 eV": 1.03, "−0.3 to 0 eV": 0.2, "0 to 0.3 eV": 0.21, "0 to 1.5 eV": 0.27}, "shares_at_the_fermi_level_percent": {"Pd 4d": 34, "Al 3p": 11, "Ag 4d": 10, "the rest": 45}, "states_at_the_fermi_level_per_eV_per_atom_of_its_element": {"Pd 4d": 0.14, "Ag 4d": 0.049, "Al 3p": 0.26}}, "structure": {"cell": {"a": 4.44, "b": 13.343, "c": 6.389}, "sites": [["Pd", "4k", 0, 0, 0.2715], ["Pd", "8n", 0, 0.3445, 0.261], ["Ag", "2b", 0.5, 0, 0], ["Ag", "4i", 0, 0.1699, 0], ["Ag", "4j", 0, 0.1744, 0.5], ["Al", "2c", 0.5, 0, 0.5]], "relaxed_in": "r²SCAN", "starting_structure": "a calculated one from the Alexandria database"}, "ground_state": {"method": "r²SCAN", "program": "our DFT code", "energy_above_hull_meV_per_atom": 22, "magnetic_order": "none"}, "notes_on_the_results": {"notes": ["Within 1.5 eV of the Fermi level the density of states, per eV and atom and averaged over about 0.1 eV, is highest (2.13) at −1.05 eV. Within 1.5 eV of the Fermi level it is lowest (0.20) at the Fermi level.", "The rest of the states lies in shells that aren't named, such as most elements' outer s, or in no orbital, as between the atoms. At the Fermi level it is so large that the named shells are a poor description. Most metals' empty p shells aren't projected on, so their neighbours' counts and shares take in part of that weight."]}, "run_times": {"this_property": ["Our DFT code, r²SCAN single point with density of states (12 atoms, 486 k-points, 2,816-point k-mesh for the density of states): 1.8 min on 16 vCPUs (Intel Xeon)."]}}